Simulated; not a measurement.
{"formula": "KLaFe(CN)6", "space_group": "P-31c", "property": "orbital make-up of the electronic states", "method": {"name": "r²SCAN, with Löwdin's projections of the states", "program": "our DFT code", "known_error": "In our tests on 61 crystals, our DFT code and VASP agreed within 0.05 eV on a centre and 1 point on a share nine times in ten, but another choice of orbitals often changes a share by 10 to 60% of itself, and typically moves a centre by 0.1 eV, or by 0.3 for an early metal's d and 0.7 for a metal's p."}, "notes": ["Our DFT code projects the states on free atoms' orbitals, made orthogonal by Löwdin's method, and our own script averages over energy, so counts and shares are approximate.", "A shell's centre is the mean energy of the middle 80% of its filled states, over all its element's atoms, and its marks are the means around their 10% and 90% points. Its count includes its share of the bonds, so a formally empty shell has one too.", "What a shell has below the lowest energy that is counted, as in the 2s bands of N, O and F, is left out, so its count can be short.", "Energies are from the valence-band top, and states are counted down to −12 eV, or −17 for K 3p. A shell may have gaps between its marks, so its centre is a mean and needn't be a level. Weight in a distant band can pull a mark far out, and the centre too.", "The shares of the highest filled and the lowest empty state are means over any states that are degenerate with them. Those within 0.3 eV can differ, since a flatter band nearby can outweigh that state.", "The rest of the states lies in shells that aren't named, such as most elements' outer s, or in no orbital, as between the atoms. Most metals' empty p shells aren't projected on, so their neighbours' counts and shares take in part of that weight.", "The d shell of La is wide enough to take in part of the neighbours' states, so its weight in the filled states can be too high.", "The f shell of La is empty in the free atom, so its count is mixed in from other states, and its weight in the filled states depends much on the projection.", "r²SCAN puts the empty f levels of La too low, so their share of the lowest empty states can be too high.", "The remaining notes are on the crystal's structure and ground state.", "The gap in r²SCAN is typically 20 to 30% too narrow, by our tests."], "values": {"filled_shells": {"K 3p": {"electrons_per_atom": 6.0, "centre_eV": -12.34, "lower_mark_eV": -12.4, "upper_mark_eV": -12.3}, "La 5d": {"electrons_per_atom": 1.1, "centre_eV": -4.39, "lower_mark_eV": -6.4, "upper_mark_eV": -1.9}, "La 4f": {"electrons_per_atom": 0.2, "centre_eV": -3.15, "lower_mark_eV": -5.4, "upper_mark_eV": -0.8}, "Fe 3d": {"electrons_per_atom": 6.8, "centre_eV": -1.42, "lower_mark_eV": -5.1, "upper_mark_eV": -0.1}, "C 2p": {"electrons_per_atom": 2.4, "centre_eV": -3.78, "lower_mark_eV": -6.6, "upper_mark_eV": -2.4}, "N 2p": {"electrons_per_atom": 3.7, "centre_eV": -3.4, "lower_mark_eV": -5.6, "upper_mark_eV": -1.7}}, "shares_within_0.3_eV_of_the_valence_band_top_percent": {"Fe 3d": 72, "N 2p": 24, "La 5d": 1, "C 2p": 1, "the rest": 1}, "shares_within_0.3_eV_of_the_conduction_band_bottom_percent": {"La 4f": 91, "C 2p": 5, "La 5d": 1, "N 2p": 1, "Fe 3d": 1, "the rest": 1}, "shares_of_the_highest_filled_state_percent": {"Fe 3d": 72, "N 2p": 27, "the rest": 1}, "shares_of_the_lowest_empty_state_percent": {"La 4f": 87, "C 2p": 9, "N 2p": 2, "the rest": 2}}, "structure": {"cell": {"a": 7.164, "c": 12.322}, "sites": [["K", "2c", "1/3", "2/3", 0.25], ["La", "2d", "2/3", "1/3", 0.25], ["Fe", "2b", 0, 0, 0], ["C", "12i", 0.0225, 0.2246, 0.5871], ["N", "12i", 0.038, 0.3666, 0.6411]], "relaxed_in": "r²SCAN", "starting_structure": "a measured one from the Crystallography Open Database"}, "ground_state": {"method": "r²SCAN", "program": "our DFT code", "energy_above_hull_meV_per_atom": 131, "magnetic_order": "none"}, "notes_on_the_results": {"notes": ["The highest energy at which K 3p holds most of the states is −12.32 eV, and the next band begins 3.65 eV above that."]}, "run_times": {"this_property": ["Our DFT code, r²SCAN single point with density of states (30 atoms, 48 k-points, 405-point k-mesh for the density of states): 35 s on 16 vCPUs (AMD EPYC)."]}}